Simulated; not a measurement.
{"formula": "SrAu2Sn2", "space_group": "P4/nmm", "property": "plasma frequency and Fermi velocity", "method": {"name": "r²SCAN", "program": "The DFT code and BoltzTraP2 26.3.1", "known_error": "In our tests on 28 metals, its plasma frequencies missed the measured ones by 13% in the median and were mostly too high, most of all in the magnets Fe and FeSn, at 1.7 and 2.6 times the measured."}, "notes": ["BoltzTraP2 interpolated the bands from 544 irreducible k-points. The sums over the Fermi surface are at 300 K, without spin–orbit coupling. The plasma frequency is Drude's, unscreened. All electrons are taken to have one mean free path λ, which isn't calculated. Correlations that make electrons heavier are left out."], "values": {"plasma_frequency_eV": 5.18, "rms_fermi_velocity_1e5_m_per_s": 8.51, "resistivity_times_mean_free_path_1e-16_ohm_m2": 16.1, "lowest_plasma_frequency_eV": 4.3, "highest_plasma_frequency_eV": 5.57, "resistivity_times_mean_free_path_along_best_axis_1e-16_ohm_m2": 13.7, "resistivity_times_mean_free_path_along_worst_axis_1e-16_ohm_m2": 24.7}, "structure": {"origin_choice": 2, "cell": {"a": 4.723, "c": 11.295}, "sites": [["Sr", "2c", 0.25, 0.25, 0.2379], ["Au", "2a", 0.75, 0.25, 0], ["Au", "2c", 0.25, 0.25, 0.6355], ["Sn", "2b", 0.75, 0.25, 0.5], ["Sn", "2c", 0.25, 0.25, 0.8729]], "relaxed_in": "r²SCAN", "starting_structure": "a calculated one from the Materials Project"}, "ground_state": {"method": "r²SCAN", "program": "dft", "energy_above_hull_meV_per_atom": 0, "magnetic_order": "none"}, "notes_on_the_results": {"notes": ["The plasma frequency is 5.57 eV in the ab plane and 4.30 along c, with a root mean square of 5.18.", "The resistivity times λ is 13.7 × 10⁻¹⁶ Ω m² in the ab plane and 24.7 along c, with a harmonic mean of 16.1."]}, "run_times": {"this_property": ["r²SCAN single point with band energies (10 atoms, 196 k-points, bands at 40 k-points): 13 s on 4 vCPUs (AMD EPYC).", "r²SCAN single point with band energies, 6 runs (10 atoms, 196 k-points): from 10 s (bands at 92 k-points) to 22 s (bands at 320 k-points) on 16 vCPUs (AMD EPYC), summing to 1.7 min.", "BoltzTraP2, band interpolation and Boltzmann transport, 4 runs (10 atoms): from 5 s (5 bands, 40 irreducible k-points) to 9 s (6 bands, 544 irreducible k-points) on 4 vCPUs (AMD EPYC), summing to 26 s.", "Together these used 30 vCPU-minutes."]}}